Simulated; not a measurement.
{"material": "amorphous SiO₂/largely crystalline HfO₂ with an oxide layer of 50% Lu and 50% Nb", "family": "dipole layers between amorphous silica and largely crystalline hafnia", "design": {"dopant": "Nb", "codopant": "Lu", "share": 50}, "added_cations_1e14_per_cm2": {"Lu": 3.63, "Nb": 3.63}, "method": "Learned potentials made this structure. NEP89 quenched the two films, and PET-MAD relaxed them, and then, with every mass set to 25 u, melted the middle of the stack at 5000 K, held it at 3200 K for 4.5 ps, cooled it to 1400 K in 9 ps and then to 100 K, and relaxed it. r²SCAN at 500 eV (PAW, Γ point, dipole correction) then relaxed it for up to 12 steps, towards 0.12 eV/Å. Atoms tagged 0 stayed where the potentials put them, and those tagged 2 moved as one body. The undoped stacks' and crystalline oxides' values were calculated beforehand in the DFT code, with the same PAW files. A threshold shift is the vacuum step of a blank, which is the same stack with a layer of HfO₂, less this stack's.", "check_against_measurements": "This method missed its check: for six elements, differences between mean shifts were 0.32 V off, where 0.25 was allowed and predicting no change gives 0.44. That supports a large change's direction, and not its size. The other quantities are unchecked. No measured shift was compared for Lu. No measured shift was compared for Nb.", "limits": "There is no silicon channel, gate metal or fixed charge, and the layer was put at the interface by hand. The potentials have no explicit long-range electrostatics. PET-MAD's energies favour large dipoles more than r²SCAN's do, so it probably exaggerates differences between layers. The slab's free faces can set its gap. The melt's height is fixed by an assumed volume for each oxide, which the added thickness mostly repeats.", "note": "This is one small glass. Its step scatters from glass to glass by 0.6 to 1.2 V, depending on the layer, so only the mean of many is a prediction. A state's shares are as the DFT code divides it among the atoms, and another division would give other shares.", "zero_of_the_shifts": "The blank only adds HfO₂ to HfO₂, which should shift nothing, yet its vacuum step lies 0.26 ± 0.05 V from that of the stack with no layer, for an unknown cause. So the zero of these shifts is unsure by about that much, and those from the blank were mostly more negative than the measured ones.", "threshold_shift_of_all_cells_V": {"mean": 0.104, "standard_error": 0.074, "cells": 128, "mean_from_the_stack_with_no_layer": 0.369}, "r2SCAN": {"vacuum_step_hafnia_less_silica_eV": -2.846, "slab_gap_eV": 2.925, "highest_filled_state_shares": {"O": 0.93, "Si": 0.03, "Hf": 0.0, "Lu": 0.04, "Nb": 0.0}, "lowest_empty_state_shares": {"O": 0.32, "Si": 0.01, "Hf": 0.05, "Lu": 0.01, "Nb": 0.61}, "threshold_shift_V": 1.556, "largest_force_left_eV_per_angstrom": 0.11, "dopants": {"Lu": {"effective_coordination_number": 4.54, "oxygen_bond_angstrom": 2.171, "share_of_its_oxygens_on_Si": 0.5, "share_of_its_oxygens_on_Hf": 0.33}, "Nb": {"effective_coordination_number": 4.45, "oxygen_bond_angstrom": 1.907, "share_of_its_oxygens_on_Si": 0.18, "share_of_its_oxygens_on_Hf": 0.53}}, "Si_O_Si_bridges": 43, "oxygens_on_one_Si": 10, "O_O_bonds": 0}, "structure_from_the_learned_potentials": {"cell_angstrom": [10.5, 10.5, 29.0], "elements": "O O O Si O Si Si Si Si O O O Si O O Si O O Si O Si O O Si O Si O Si O Si O O O O O Si O O Si O Si O O O O O O Si O O O O O O O Si O Si Si Si Si O Si O O O O O Si O O O O Hf O Hf Hf O O O O O O O O O Hf Hf O O O Hf O Hf O O O O Hf O Hf O O O Hf O Hf Hf O O O O Hf Hf Hf O Hf Hf O Hf O O O Hf Hf Hf O O O Hf O Hf O O O O O O O O Hf O O O O O Lu O O Lu O O O O O O O Nb O Nb Nb O Nb Lu O Lu O O", "tags": "101001111001011111000011000010001111110101010010000100011110101101010100221221221222211121211122222122112111212212211112111122121221112121111222111111111111111111111111", "positions_angstrom": [[2.617, 5.28, 10.155], [8.64, 5.703, 7.361], [2.41, 9.845, 8.824], [5.654, 4.928, 6.551], [6.681, 10.021, 8.66], [5.856, 0.91, 8.947], [0.085, 4.937, 13.47], [0.577, 8.314, 11.407], [1.552, 4.781, 9.087], [6.353, 4.644, 7.997], [8.553, 8.902, 7.242], [1.334, 9.558, 14.963], [1.719, 0.686, 8.342], [7.239, 3.371, 11.948], [7.628, 5.918, 11.571], [9.369, 0.28, 11.038], [4.561, 0.444, 9.844], [9.822, 1.812, 11.041], [2.967, 1.622, 5.772], [2.766, 3.223, 5.461], [8.082, 9.222, 8.74], [2.188, 3.916, 7.83], [7.913, 7.949, 9.781], [0.773, 2.485, 10.727], [8.873, 7.211, 5.213], [7.969, 4.474, 8.207], [9.904, 9.843, 5.201], [2.728, 4.519, 6.415], [9.677, 4.345, 12.222], [0.227, 0.651, 5.742], [0.451, 7.987, 6.583], [4.494, 1.259, 5.279], [4.716, 3.977, 11.32], [9.119, 10.218, 9.526], [8.39, 4.37, 9.744], [2.672, 8.33, 9.214], [1.45, 1.506, 9.645], [8.043, 0.227, 11.957], [8.563, 2.838, 5.819], [3.182, 10.349, 12.198], [8.208, 5.837, 5.79], [6.424, 2.108, 9.907], [2.876, 1.287, 7.367], [5.049, 1.67, 12.138], [8.455, 3.114, 7.433], [5.592, 3.574, 5.685], [9.851, 7.277, 11.483], [9.53, 8.482, 6.029], [0.432, 0.506, 7.358], [6.58, 5.996, 5.742], [1.726, 0.815, 5.08], [1.26, 8.001, 10.005], [4.114, 5.325, 6.676], [0.811, 6.047, 8.369], [7.326, 1.817, 5.404], [8.244, 7.369, 11.286], [5.658, 9.626, 11.881], [4.577, 0.24, 11.457], [7.046, 9.701, 12.73], [1.43, 6.865, 7.117], [5.854, 2.855, 11.265], [1.761, 5.754, 5.966], [8.3, 4.45, 11.372], [0.509, 3.84, 9.875], [8.563, 4.352, 5.134], [6.092, 7.414, 15.571], [5.712, 1.647, 7.518], [3.813, 7.948, 10.262], [5.797, 2.002, 5.947], [7.691, 8.227, 12.54], [2.737, 7.598, 7.747], [9.898, 2.016, 5.438], [8.229, 3.095, 22.106], [9.703, 10.094, 23.491], [3.822, 9.606, 17.373], [9.704, 3.094, 23.491], [1.865, 8.344, 22.388], [4.35, 8.489, 20.006], [0.499, 4.842, 23.859], [2.978, 6.594, 22.103], [9.676, 8.117, 19.652], [5.7, 6.596, 21.909], [8.558, 1.345, 23.919], [3.306, 4.844, 23.917], [8.227, 6.597, 22.107], [3.828, 7.98, 14.421], [5.312, 3.006, 19.775], [2.954, 8.282, 18.599], [0.498, 8.345, 23.862], [9.017, 4.754, 16.848], [5.698, 10.094, 21.91], [5.484, 10.182, 19.831], [4.405, 5.615, 13.4], [0.445, 6.579, 19.845], [0.452, 3.093, 21.903], [5.747, 1.344, 23.866], [2.981, 3.094, 22.103], [8.558, 8.346, 23.92], [4.452, 3.093, 23.493], [1.165, 1.76, 16.432], [7.116, 1.346, 22.395], [3.305, 1.345, 23.916], [7.161, 6.512, 18.406], [4.13, 2.899, 14.823], [7.117, 4.845, 22.393], [6.09, 4.754, 15.697], [5.593, 6.592, 19.779], [0.288, 10.014, 19.717], [0.449, 10.093, 21.904], [6.8, 4.803, 20.3], [0.45, 6.595, 21.904], [8.559, 4.847, 23.919], [8.098, 8.491, 18.444], [7.114, 8.346, 22.396], [1.868, 4.843, 22.388], [1.374, 9.679, 18.072], [2.964, 4.992, 18.203], [2.182, 0.099, 16.412], [1.667, 6.666, 18.253], [4.449, 10.094, 23.494], [1.642, 8.378, 20.284], [4.316, 1.273, 19.777], [4.316, 4.79, 19.791], [8.077, 4.658, 18.645], [1.866, 1.345, 22.387], [9.703, 6.595, 23.491], [1.114, 3.857, 17.926], [5.747, 4.844, 23.863], [9.086, 10.429, 18.714], [4.45, 6.593, 23.493], [5.702, 3.094, 21.909], [7.75, 1.358, 17.992], [1.698, 4.837, 20.24], [6.856, 8.359, 20.24], [3.305, 8.344, 23.915], [4.241, 6.716, 18.234], [0.498, 1.345, 23.859], [6.888, 1.323, 20.105], [9.634, 5.061, 19.83], [1.1, 1.361, 20.109], [0.391, 3.24, 19.752], [2.977, 10.095, 22.104], [8.227, 10.095, 22.107], [5.746, 8.344, 23.868], [3.667, 0.074, 14.978], [3.393, 5.417, 16.199], [3.278, 3.515, 12.862], [9.186, 2.749, 18.817], [6.766, 10.032, 14.251], [3.262, 6.455, 11.629], [4.094, 3.242, 17.754], [6.671, 3.198, 18.202], [1.723, 2.538, 11.997], [8.889, 1.933, 16.394], [8.716, 7.996, 16.716], [0.045, 9.824, 11.672], [9.697, 6.07, 14.201], [4.704, 6.181, 15.111], [1.764, 8.009, 12.524], [2.738, 9.299, 13.741], [10.313, 3.126, 16.415], [6.117, 1.423, 16.451], [5.228, 3.081, 16.217], [5.552, 9.703, 15.852], [0.114, 3.728, 14.709], [8.18, 6.379, 15.57], [1.652, 5.135, 13.067], [6.61, 9.954, 18.033]]}, "structure_after_r2SCAN": {"cell_angstrom": [10.5, 10.5, 29.0], "elements": "O O O Si O Si Si Si Si O O O Si O O Si O O Si O Si O O Si O Si O Si O Si O O O O O Si O O Si O Si O O O O O O Si O O O O O O O Si O Si Si Si Si O Si O O O O O Si O O O O Hf O Hf Hf O O O O O O O O O Hf Hf O O O Hf O Hf O O O O Hf O Hf O O O Hf O Hf Hf O O O O Hf Hf Hf O Hf Hf O Hf O O O Hf Hf Hf O O O Hf O Hf O O O O O O O O Hf O O O O O Lu O O Lu O O O O O O O Nb O Nb Nb O Nb Lu O Lu O O", "tags": "101001111001011111000011000010001111110101010010000100011110101101010100221221221222211121211122222122112111212212211112111122121221112121111222111111111111111111111111", "positions_angstrom": [[2.688, 5.215, 10.158], [8.64, 5.703, 7.361], [2.32, 9.836, 8.879], [5.654, 4.928, 6.551], [6.681, 10.021, 8.66], [5.899, 0.919, 8.932], [0.156, 5.21, 13.22], [0.602, 8.389, 11.397], [1.58, 4.787, 9.077], [6.353, 4.644, 7.997], [8.553, 8.902, 7.242], [1.229, 10.198, 14.784], [1.719, 0.686, 8.342], [7.307, 3.389, 11.97], [7.618, 5.979, 11.608], [9.386, 0.317, 10.912], [4.609, 0.452, 9.841], [9.776, 1.861, 10.962], [2.967, 1.622, 5.772], [2.766, 3.223, 5.461], [8.082, 9.222, 8.74], [2.188, 3.916, 7.83], [7.844, 8.007, 9.831], [0.735, 2.518, 10.673], [8.873, 7.211, 5.213], [7.969, 4.474, 8.207], [9.904, 9.843, 5.201], [2.728, 4.519, 6.415], [9.707, 4.489, 12.104], [0.227, 0.651, 5.742], [0.451, 7.987, 6.583], [4.494, 1.259, 5.279], [4.828, 3.887, 11.197], [9.18, 10.208, 9.427], [8.371, 4.422, 9.743], [2.783, 8.366, 9.16], [1.457, 1.536, 9.631], [8.036, 0.164, 11.765], [8.563, 2.838, 5.819], [3.205, 10.373, 12.09], [8.208, 5.837, 5.79], [6.557, 2.06, 9.895], [2.876, 1.287, 7.367], [5.249, 1.576, 12.133], [8.455, 3.114, 7.433], [5.592, 3.574, 5.685], [9.859, 7.384, 11.336], [9.53, 8.482, 6.029], [0.432, 0.506, 7.358], [6.58, 5.996, 5.742], [1.726, 0.815, 5.08], [1.53, 7.88, 10.179], [4.114, 5.325, 6.676], [0.811, 6.047, 8.369], [7.326, 1.817, 5.404], [8.242, 7.421, 11.296], [5.656, 9.538, 11.967], [4.658, 0.213, 11.443], [7.104, 9.746, 12.702], [1.43, 6.865, 7.117], [5.97, 2.785, 11.252], [1.761, 5.754, 5.966], [8.285, 4.511, 11.349], [0.497, 3.88, 9.843], [8.563, 4.352, 5.134], [6.072, 7.804, 15.221], [5.712, 1.647, 7.518], [4.033, 8.044, 10.078], [5.797, 2.002, 5.947], [7.777, 8.241, 12.655], [2.737, 7.598, 7.747], [9.898, 2.016, 5.438], [8.111, 3.532, 21.613], [9.585, 10.531, 22.998], [3.907, 10.282, 17.379], [9.587, 3.531, 22.998], [1.748, 8.781, 21.894], [4.252, 8.824, 19.629], [0.381, 5.279, 23.365], [2.861, 7.031, 21.61], [9.604, 8.574, 19.241], [5.582, 7.033, 21.416], [8.44, 1.782, 23.426], [3.189, 5.281, 23.424], [8.109, 7.034, 21.614], [3.536, 8.288, 14.72], [5.206, 3.43, 19.306], [2.902, 8.691, 18.183], [0.38, 8.782, 23.368], [8.926, 5.195, 16.353], [5.581, 10.531, 21.417], [5.292, 10.598, 19.279], [4.445, 6.11, 13.132], [0.344, 7.005, 19.352], [0.334, 3.53, 21.41], [5.629, 1.78, 23.373], [2.863, 3.531, 21.609], [8.44, 8.783, 23.426], [4.335, 3.53, 23.0], [1.034, 2.186, 16.308], [6.998, 1.782, 21.902], [3.188, 1.782, 23.423], [7.088, 6.966, 17.945], [3.997, 3.173, 14.481], [7.0, 5.282, 21.9], [5.999, 5.103, 15.37], [5.507, 7.028, 19.286], [0.217, 10.448, 19.23], [0.332, 10.53, 21.411], [6.708, 5.235, 19.817], [0.332, 7.032, 21.411], [8.441, 5.284, 23.425], [8.058, 8.921, 18.008], [6.996, 8.782, 21.903], [1.75, 5.279, 21.894], [1.348, 10.065, 17.626], [2.863, 5.39, 17.755], [2.225, 0.699, 16.205], [1.61, 7.086, 17.801], [4.332, 10.53, 23.001], [1.567, 8.789, 19.807], [4.197, 1.726, 19.488], [4.232, 5.266, 19.314], [7.96, 5.116, 18.131], [1.749, 1.781, 21.894], [9.585, 7.032, 22.997], [1.011, 4.353, 17.515], [5.629, 5.28, 23.37], [9.029, 10.876, 18.26], [4.332, 7.03, 23.0], [5.584, 3.53, 21.416], [7.649, 1.775, 17.517], [1.586, 5.276, 19.792], [6.757, 8.805, 19.757], [3.187, 8.781, 23.422], [4.202, 7.182, 17.674], [0.38, 1.782, 23.365], [6.753, 1.744, 19.578], [9.524, 5.502, 19.327], [1.006, 1.801, 19.633], [0.283, 3.684, 19.284], [2.86, 10.531, 21.61], [8.109, 10.532, 21.614], [5.628, 8.781, 23.375], [3.661, 0.395, 14.772], [3.366, 5.554, 15.819], [3.202, 3.772, 12.52], [9.112, 3.202, 18.283], [6.966, 10.27, 14.182], [3.169, 6.714, 11.446], [3.962, 3.534, 17.442], [6.576, 3.64, 17.734], [1.653, 2.589, 11.969], [8.771, 2.316, 15.922], [8.797, 8.374, 16.346], [0.107, 9.915, 11.543], [9.879, 6.432, 13.895], [4.66, 6.579, 14.867], [1.666, 8.166, 12.638], [2.585, 9.559, 13.705], [10.164, 3.53, 16.09], [5.996, 1.829, 16.071], [5.088, 3.48, 15.86], [5.497, 10.046, 15.584], [0.208, 4.047, 14.438], [8.218, 6.929, 15.02], [1.691, 5.397, 12.754], [6.587, 10.347, 17.562]]}, "run_times": ["melt and quench of 2 cells with the learned potential PET-MAD, 64 runs (168 atoms): 2,389 to 7,216 s each on 4 vCPUs (AMD EPYC, Intel Xeon).", "r²SCAN relaxation, 128 runs (168 atoms): 129 to 948 s each on 16 vCPUs (AMD EPYC, Intel Xeon).", "HSE06 single point, 4 runs (168 atoms): 418 to 875 s each on 16 vCPUs (AMD EPYC, Intel Xeon)."]}